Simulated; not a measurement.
{"material": "Ni₂In on InAlP₂(001)", "family": "metallic compounds on III–V and II–VI semiconductors", "design": {"semiconductor": "InAlP2", "face": "(001)", "contact": "Ni2In"}, "name": "Ni₂In on InAlP₂(001)", "semiconductor": "InAlP2", "semiconductor_face": "(001)", "contact": "Ni2In", "contact_structure": "relaxed from COD 7063465", "contact_space_group": "P6_3/mmc", "spin": "none, so any magnetic order is left out", "terminating_element": null, "segregated_element": null, "method": "Periodic cells of alternating semiconductor and contact, each with two interfaces and its own orientation of the contact, which takes the strain. The learned potential PET-MAD chose each cell's endings and arrangement. Our DFT code then relaxed all but the semiconductor's middle in r²SCAN (PAW, 480 eV). A barrier joins r²SCAN's Fermi level to the bulk's HSE06 band edges through the electrostatic potential in that middle, with spin–orbit coupling in the valence edge. It and the interface energy are means of the cell's two interfaces. The interface energy is against the bulk semiconductor and a bulk supercell of the strained contact that is free to distort, at the chemical potentials given, which are in the middle of any range that is left free, and against the pure element for any added atoms. That supercell has the area in which the cell was searched, and is at least 8 Å thick. The interface energy with no reservoir has each cell at the potentials that favour it least, of those that the two crystals allow with the difference between the two mixed elements held as given. A relaxation has settled once its forces are under 0.12 eV/Å and the next step promises under 0.03 eV, or once they are under 0.35 eV/Å and two steps have gained under 0.03 eV.", "check_against_measurements": {"summary": "This method failed its comparison with measurements on such contacts. Against 47 published barriers of cleanly laid contacts on III–V crystals, nearly all pure metals and two on an antimony-covered face, it was 0.30 eV off (root mean square), and 0.19 eV too low on average. The difference between two contacts on one crystal was 0.22 eV off, which is worse than the 0.17 eV of predicting none, though the difference between two semiconductors under one metal did beat that. These compounds, the ordered alloys and interface energies are unchecked. So these values are this method's, and aren't known to be a real contact's.", "properties": {}}, "notes": ["every interface is clean and at 0 K; the search lets the outer 3 to 4 Å of each crystal mix, which for a reactive metal can take up most or all of the contact, as that may be only 11 Å thick", "the search is short and can miss the lowest arrangement, and the barriers have no image lowering or band bending", "the k-mesh is shifted to leave out the zone's centre, so states at a band's very edge aren't sampled; a negative barrier means that the Fermi level lies in the band, and its size is rough", "VASP supplied the band edges' small steps from the k-mesh to the true extrema, and the spin–orbit shift", "the two mixed elements' chemical potentials differ as the energies of formation of InP and AlP do, or as nearly as the contact allows", "InAlP₂ is an ordered crystal, which stands for the alloy with equal parts"], "caution": "Some of these results are doubtful; see the notes after them.", "electron_barrier_eV": 1.24, "hole_barrier_eV": 0.99, "hse06_band_gap_eV": 2.23, "interface_energy_J_per_m2": 0.31, "interface_energy_with_no_reservoir_J_per_m2": 0.32, "values_are": "means over the cells", "cells_without_a_result": 0, "barrier_standard_error_eV": 0.14, "barrier_standard_error_is": "from the 0.14 eV by which such a contact's cells usually scatter", "chemical_potentials_against_the_elements_eV": {"In": -0.02, "Al": -0.75, "P": -0.71, "Ni": -0.01}, "cells": [{"contact_face": "(10-11)", "contact_strains_percent": [-0.4, -0.8], "area_angstrom2": 80.5, "formula": "Al20In42Ni51P46", "electron_barrier_eV": 1.24, "hole_barrier_eV": 0.99, "interface_energy_J_per_m2": 0.31, "rough_electron_barriers_at_the_semiconductors_upper_and_lower_faces_from_the_field_in_its_middle_eV": [1.31, 1.17], "k_mesh": [4, 4, 1], "largest_force_eV_per_angstrom": 0.114, "relaxation_settled": true, "thickest_mixed_layer_angstrom": 1.7, "contact_atoms": 73, "contact_atoms_over_3.6_angstrom_from_the_semiconductors": 37, "structure_from_the_learned_potential": {"lattice_angstrom": [[4.012, 8.024, 0.0], [-8.024, 4.012, 0.0], [-5.05, -0.093, 36.296]], "species": ["Ni", "Ni", "Ni", "Ni", "Ni", "Ni", "In", "In", "In", "Ni", "Ni", "Ni", "In", "In", "In", "Ni", "Ni", "Ni", "Ni", "P", "P", "P", "Ni", "Ni", "P", "Ni", "P", "P", "Ni", "Ni", "Ni", "In", "In", "In", "In", "In", "P", "P", "P", "P", "P", "Al", "Al", "Al", "Al", "Al", "P", "P", "P", "P", "P", "In", "In", "In", "In", "In", "P", "P", "P", "P", "P", "Al", "Al", "Al", "Al", "Al", "P", "P", "P", "P", "P", "In", "In", "In", "In", "In", "P", "P", "P", "P", "P", "Al", "Al", "Al", "Al", "Al", "P", "P", "P", "P", "P", "In", "In", "In", "In", "In", "P", "P", "P", "P", "P", "Al", "Al", "Al", "Al", "Ni", "Ni", "P", "P", "P", "In", "P", "Al", "P", "Ni", "Ni", "Ni", "Ni", "Ni", "Ni", "In", "In", "Ni", "In", "Ni", "Ni", "Ni", "Ni", "Ni", "In", "In", "In", "In", "In", "In", "Ni", "Ni", "Ni", "Ni", "Ni", "Ni", "Ni", "Ni", "Ni", "Ni", "Ni", "Ni", "In", "In", "In", "Ni", "Ni", "Ni", "In", "In", "In", "Ni", "Ni", "Ni"], "cartesian_positions_angstrom": [[-0.99, 8.361, -16.173], [-0.93, 1.76, -16.078], [-4.889, 7.133, -16.026], [-3.452, 2.846, -15.856], [-3.665, 9.644, -15.988], [0.629, 3.852, -15.656], [2.321, 5.37, -14.613], [-1.649, 4.037, -14.642], [-1.747, 10.858, -14.926], [-0.327, 6.356, -14.692], [-4.261, 5.128, -14.601], [3.729, 7.8, -14.576], [1.101, 8.717, -14.554], [-2.824, 7.653, -14.332], [1.261, 2.335, -13.603], [0.41, 4.69, -12.744], [-3.418, 3.281, -12.733], [-3.32, 9.878, -12.802], [-1.233, 1.618, -12.716], [-0.145, 6.823, -12.597], [-4.333, 5.279, -12.438], [-3.961, 11.96, -12.423], [-2.081, 5.539, -12.357], [2.196, 6.754, -12.364], [-1.099, 9.959, -12.235], [0.662, 8.728, -11.977], [-5.615, 8.641, -11.736], [-1.336, 3.57, -11.717], [-1.755, 8.016, -11.757], [-5.894, 3.881, -11.738], [-3.973, 7.308, -11.909], [-5.945, 5.482, -9.812], [-1.981, 1.662, -9.918], [-2.109, 6.422, -9.841], [1.964, 6.437, -9.809], [-2.062, 9.854, -9.766], [0.028, 1.984, -8.356], [-0.062, 6.049, -8.333], [-3.98, 2.021, -8.292], [-4.023, 6.007, -8.237], [-4.061, 10.068, -8.251], [0.001, 4.018, -7.068], [-0.007, 8.039, -6.99], [0.026, 0.034, -6.961], [-4.065, 8.036, -6.976], [-3.964, 3.996, -6.967], [-5.984, 4.013, -5.685], [1.965, 4.013, -5.701], [2.01, 8.024, -5.695], [-1.96, 4.006, -5.7], [-2.028, 8.028, -5.705], [-2.006, 10.03, -4.14], [-6.018, 6.018, -4.14], [2.006, 6.018, -4.14], [-2.006, 2.006, -4.14], [-2.006, 6.018, -4.14], [0.0, 10.03, -2.588], [-4.012, 6.018, -2.588], [-4.012, 10.03, -2.588], [0.0, 2.006, -2.588], [0.0, 6.018, -2.588], [-4.012, 4.012, -1.294], [-4.012, 8.024, -1.294], [0.0, 0.0, -1.294], [0.0, 4.012, -1.294], [0.0, 8.024, -1.294], [-6.018, 4.012, 0.0], [2.006, 4.012, 0.0], [2.006, 8.024, 0.0], [-2.006, 4.012, 0.0], [-2.006, 8.024, 0.0], [-2.006, 10.03, 1.552], [-6.018, 6.018, 1.552], [2.006, 6.018, 1.552], [-2.006, 2.006, 1.552], [-2.006, 6.018, 1.552], [0.0, 10.03, 3.104], [-4.012, 6.018, 3.104], [-4.012, 10.03, 3.104], [0.0, 2.006, 3.104], [0.0, 6.018, 3.104], [-4.012, 4.012, 4.398], [-4.012, 8.024, 4.398], [0.0, 0.0, 4.398], [0.0, 4.012, 4.398], [0.0, 8.024, 4.398], [-6.014, 4.018, 5.674], [2.007, 4.036, 5.729], [2.0, 8.042, 5.68], [-1.996, 3.948, 5.7], [-2.01, 8.02, 5.666], [-2.032, 5.998, 7.169], [-2.079, 10.033, 7.221], [-6.019, 6.002, 7.262], [1.941, 6.093, 7.281], [-1.933, 1.955, 7.332], [-0.034, 9.959, 8.755], [-4.068, 10.057, 8.789], [-0.116, 6.035, 8.815], [-3.963, 5.909, 8.793], [0.086, 1.895, 8.874], [-0.093, 3.951, 9.986], [-4.166, 7.987, 9.9], [-3.966, 3.888, 10.087], [-0.357, 8.017, 10.096], [-2.73, 11.048, 10.274], [0.569, 1.468, 11.0], [-2.364, 8.912, 11.107], [-1.974, 3.405, 11.426], [1.916, 4.124, 11.257], [-2.647, 5.837, 12.44], [-5.668, 4.39, 11.755], [3.498, 7.404, 11.767], [1.077, 7.758, 11.978], [-1.564, 1.44, 12.506], [-5.372, 6.448, 12.539], [-1.115, 7.887, 12.61], [1.615, 5.793, 12.697], [-2.418, 10.506, 12.662], [-2.09, 3.683, 13.72], [0.336, 3.448, 13.318], [-4.094, 8.626, 13.358], [-7.22, 4.833, 13.365], [-3.992, 2.055, 13.329], [-4.672, 4.441, 13.857], [-0.663, 5.764, 14.32], [0.912, 7.786, 14.164], [-3.387, 6.644, 14.714], [3.291, 6.98, 14.144], [-1.161, 1.266, 15.224], [-5.806, 6.296, 15.349], [-1.354, 8.026, 15.504], [1.602, 5.823, 15.766], [-2.472, 11.106, 15.232], [-2.681, 4.616, 16.055], [-0.086, 3.707, 15.856], [-3.954, 8.88, 15.93], [-3.887, 2.292, 15.863], [3.604, 7.219, 16.976], [-5.154, 4.319, 16.942], [-0.684, 5.943, 17.008], [0.64, 1.562, 17.367], [-3.187, 6.963, 17.293], [0.963, 8.194, 16.89], [-1.776, 2.507, 17.288], [-5.857, 7.825, 17.322], [-2.012, 9.788, 17.331], [-0.064, 3.896, 18.517], [-4.091, 9.156, 18.578], [-3.972, 2.648, 18.48], [1.428, 6.202, 18.54], [-6.691, 3.667, 18.854], [-2.567, 4.956, 18.731], [2.606, 8.614, 18.939], [-5.119, 5.885, 18.958], [-0.866, 7.693, 18.795], [0.545, 1.865, 20.055], [-3.039, 7.101, 19.884], [0.484, 9.15, 20.505]]}, "structure_relaxed_in_r2scan": {"lattice_angstrom": [[4.012, 8.024, 0.0], [-8.024, 4.012, 0.0], [-5.007, -0.115, 36.325]], "species": ["Ni", "Ni", "Ni", "Ni", "Ni", "Ni", "In", "In", "In", "Ni", "Ni", "Ni", "In", "In", "In", "Ni", "Ni", "Ni", "Ni", "P", "P", "P", "Ni", "Ni", "P", "Ni", "P", "P", "Ni", "Ni", "Ni", "In", "In", "In", "In", "In", "P", "P", "P", "P", "P", "Al", "Al", "Al", "Al", "Al", "P", "P", "P", "P", "P", "In", "In", "In", "In", "In", "P", "P", "P", "P", "P", "Al", "Al", "Al", "Al", "Al", "P", "P", "P", "P", "P", "In", "In", "In", "In", "In", "P", "P", "P", "P", "P", "Al", "Al", "Al", "Al", "Al", "P", "P", "P", "P", "P", "In", "In", "In", "In", "In", "P", "P", "P", "P", "P", "Al", "Al", "Al", "Al", "Ni", "Ni", "P", "P", "P", "In", "P", "Al", "P", "Ni", "Ni", "Ni", "Ni", "Ni", "Ni", "In", "In", "Ni", "In", "Ni", "Ni", "Ni", "Ni", "Ni", "In", "In", "In", "In", "In", "In", "Ni", "Ni", "Ni", "Ni", "Ni", "Ni", "Ni", "Ni", "Ni", "Ni", "Ni", "Ni", "In", "In", "In", "Ni", "Ni", "Ni", "In", "In", "In", "Ni", "Ni", "Ni"], "cartesian_positions_angstrom": [[-0.999, 8.365, -16.2], [-0.956, 1.776, -16.11], [-4.952, 7.114, -16.029], [-3.478, 2.843, -15.865], [-3.693, 9.62, -15.936], [0.555, 3.933, -15.729], [2.256, 5.391, -14.61], [-1.695, 4.059, -14.627], [-1.764, 10.846, -14.92], [-0.358, 6.372, -14.734], [-4.292, 5.117, -14.617], [3.696, 7.801, -14.61], [1.11, 8.732, -14.553], [-2.838, 7.63, -14.304], [1.263, 2.381, -13.745], [0.372, 4.658, -12.678], [-3.399, 3.302, -12.65], [-3.294, 9.885, -12.853], [-1.184, 1.702, -12.752], [-0.128, 6.815, -12.653], [-4.364, 5.3, -12.472], [-3.991, 11.952, -12.474], [-2.094, 5.524, -12.322], [2.208, 6.689, -12.323], [-1.082, 9.952, -12.217], [0.716, 8.724, -12.004], [-5.638, 8.592, -11.672], [-1.341, 3.584, -11.61], [-1.715, 8.002, -11.759], [-5.916, 3.881, -11.781], [-3.954, 7.298, -11.856], [-5.94, 5.455, -9.811], [-1.978, 1.642, -9.904], [-2.089, 6.404, -9.831], [1.992, 6.45, -9.779], [-2.037, 9.848, -9.763], [0.036, 1.967, -8.354], [-0.044, 6.047, -8.33], [-3.97, 2.019, -8.282], [-4.017, 6.0, -8.244], [-4.037, 10.062, -8.244], [0.011, 4.009, -7.07], [-0.002, 8.034, -6.987], [0.042, 0.026, -6.958], [-4.061, 8.028, -6.977], [-3.953, 3.994, -6.96], [-5.976, 4.012, -5.68], [1.97, 4.013, -5.699], [2.017, 8.024, -5.694], [-1.951, 4.007, -5.697], [-2.025, 8.027, -5.703], [-2.006, 10.03, -4.14], [-6.018, 6.018, -4.14], [2.006, 6.018, -4.14], [-2.006, 2.006, -4.14], [-2.006, 6.018, -4.14], [0.0, 10.03, -2.588], [-4.012, 6.018, -2.588], [-4.012, 10.03, -2.588], [0.0, 2.006, -2.588], [0.0, 6.018, -2.588], [-4.012, 4.012, -1.294], [-4.012, 8.024, -1.294], [0.0, 0.0, -1.294], [0.0, 4.012, -1.294], [0.0, 8.024, -1.294], [-6.018, 4.012, 0.0], [2.006, 4.012, 0.0], [2.006, 8.024, 0.0], [-2.006, 4.012, 0.0], [-2.006, 8.024, 0.0], [-2.006, 10.03, 1.552], [-6.018, 6.018, 1.552], [2.006, 6.018, 1.552], [-2.006, 2.006, 1.552], [-2.006, 6.018, 1.552], [0.0, 10.03, 3.104], [-4.012, 6.018, 3.104], [-4.012, 10.03, 3.104], [0.0, 2.006, 3.104], [0.0, 6.018, 3.104], [-4.012, 4.012, 4.398], [-4.012, 8.024, 4.398], [0.0, 0.0, 4.398], [0.0, 4.012, 4.398], [0.0, 8.024, 4.398], [-6.014, 4.02, 5.679], [2.004, 4.037, 5.723], [1.996, 8.052, 5.676], [-1.996, 3.944, 5.708], [-2.008, 8.01, 5.66], [-2.033, 5.992, 7.17], [-2.071, 10.018, 7.197], [-6.02, 6.012, 7.254], [1.939, 6.092, 7.256], [-1.946, 1.95, 7.335], [-0.04, 9.973, 8.759], [-4.065, 10.067, 8.744], [-0.111, 6.053, 8.813], [-3.971, 5.918, 8.798], [0.084, 1.9, 8.877], [-0.105, 3.973, 9.969], [-4.167, 8.017, 9.87], [-3.957, 3.908, 10.086], [-0.363, 8.034, 10.099], [-2.848, 11.111, 10.309], [0.634, 1.555, 11.014], [-2.371, 8.918, 11.115], [-1.984, 3.44, 11.413], [1.917, 4.09, 11.257], [-2.66, 5.868, 12.442], [-5.654, 4.384, 11.77], [3.496, 7.462, 11.834], [1.095, 7.761, 11.982], [-1.594, 1.5, 12.512], [-5.366, 6.439, 12.581], [-1.069, 7.869, 12.593], [1.606, 5.781, 12.686], [-2.405, 10.516, 12.662], [-2.088, 3.713, 13.708], [0.349, 3.451, 13.355], [-4.097, 8.635, 13.357], [-7.221, 4.85, 13.398], [-3.997, 2.069, 13.336], [-4.66, 4.45, 13.924], [-0.658, 5.77, 14.326], [0.919, 7.8, 14.159], [-3.385, 6.635, 14.723], [3.301, 6.966, 14.19], [-1.163, 1.273, 15.223], [-5.791, 6.319, 15.401], [-1.352, 8.017, 15.516], [1.594, 5.827, 15.77], [-2.475, 11.126, 15.259], [-2.644, 4.606, 16.05], [-0.066, 3.694, 15.891], [-3.954, 8.882, 15.926], [-3.875, 2.297, 15.861], [3.564, 7.218, 16.966], [-5.09, 4.312, 16.943], [-0.677, 5.937, 17.007], [0.657, 1.564, 17.376], [-3.216, 6.95, 17.284], [0.949, 8.196, 16.935], [-1.762, 2.483, 17.317], [-5.876, 7.869, 17.37], [-1.988, 9.772, 17.324], [-0.084, 3.906, 18.553], [-4.065, 9.174, 18.572], [-3.965, 2.61, 18.494], [1.428, 6.2, 18.574], [-6.669, 3.655, 18.848], [-2.572, 4.938, 18.751], [2.644, 8.593, 18.956], [-5.138, 5.884, 18.937], [-0.916, 7.64, 18.815], [0.559, 1.88, 20.063], [-3.109, 7.084, 19.887], [0.497, 9.062, 20.466]]}}], "notes_on_the_results": {"notes": ["at this strain the contact's ideal crystal is unstable, and distorts in the cell as it does in the bulk; the interface energy is rough, since a thin film needn't distort just as that bulk does, and each 0.03 eV an atom between them is worth about 0.2 J/m², or 22% of a typical 1 J/m²", "in its cell the two crystals have mixed, so the interface isn't abrupt: the barrier there is that of the mixed layer found, and not of the contact's own crystal and face, and the interface energy includes the heat of that reaction, as far as this thin cell and short search let it go", "along (001) this ordered alloy is a stack of pure planes, and the search tried only three of each face's four endings, so which parent compound's layer meets the contact, and a surplus of up to a plane, may come from that limit or from only a slight preference"]}, "run_times": ["structure search with the learned potential PET-MAD (159 atoms): 667 s on 16 vCPUs (Intel Xeon).", "r²SCAN relaxation in our DFT code (159 atoms): 145 s on 16 vCPUs (AMD EPYC).", "r²SCAN single point in our DFT code (159 atoms): 1,131 s on 16 vCPUs (AMD EPYC).", "relaxation of the strained bulk contact with the learned potential PET-MAD (6 atoms): 20 s on 4 vCPUs (AMD EPYC).", "relaxations of a shaken bulk supercell with the learned potential PET-MAD (72 atoms): 60 s on 16 vCPUs (AMD EPYC).", "r²SCAN relaxation of a bulk supercell of the contact in our DFT code (72 atoms): 64 s on 16 vCPUs (Intel Xeon).", "r²SCAN single point of a bulk supercell of the contact in our DFT code, 2 runs (72 atoms): 19 to 190 s each on 16 vCPUs (AMD EPYC, Intel Xeon).", "r²SCAN single points of the bulk references in our DFT code (6 atoms): 6 s on 16 vCPUs (Intel Xeon)."]}